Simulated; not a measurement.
{"defect": "Zn in place of Hf", "place": "5.9 Å into the amorphous HfO₂ from interface 1, amorphous InGaZn₄O₇ under amorphous HfO₂", "stack": "amorphous HfO₂ on amorphous InGaZn₄O₇", "series": ["Zn on the Hf site of amorphous HfO₂ in a stack of amorphous HfO₂ on amorphous InGaZn₄O₇, by its depth at interface 2, amorphous InGaZn₄O₇ over amorphous HfO₂"], "model": "The clean cell has 263 atoms and is 11.0 × 11.0 Å in the plane. It repeats 14 Å of amorphous InGaZn₄O₇ and 12 Å of amorphous HfO₂, with no vacuum. The periodic stack has 14 Å of amorphous InGaZn₄O₇ and 12 Å of amorphous HfO₂, with two abrupt interfaces and no hydrogen. Both glasses were melted and quenched together, with walls to keep their cations from mixing, on the learned potential NEP89, and then annealed on the learned potential PET-MAD, while a restraint kept the layers from polarising along the normal. This one was chosen from 10 that r²SCAN relaxed, by their energies, gaps, built-in fields and odd coordinations. r²SCAN aged it by keeping whichever of 560 local disturbances lowered it, and relaxed its atoms and its period at a fixed area. It is one model of many possible local structures.", "method": "Plane-wave PAW DFT in our DFT code, with waves that fade out about a cutoff of 510 eV and end at 561, the one k-point (¼, ¼, ¼) and 0.01 eV of Gaussian smearing. The meta-GGA r²SCAN and the screened hybrid HSE06 each relaxed all the atoms, at a fixed lattice. The learned potential PET-MAD, which knows no charge, relaxed 40 starts near this site and proposed 13 forms. Rough neutral single points, and then the relaxed states' orbitals, suggested which charges could be stable with the Fermi level between about -0.1 and 4.0 eV on HSE06's scale below. No charge past ±4 was tried, nor past ±2 in a cell that differs from the clean one only by an O atom or an added H. r²SCAN relaxed the likeliest forms, and some that were built by rule, with the charge +4, +3, +2, +1, 0, −1 or −2. In each charge that it held, it also relaxed any new form among the lowest two that another learned potential found from those forms and 32 or more distortions. That search had two rounds, whose starts and forms are counted together, repeats included. The second had more and other distortions, and handed up to twice as many forms to r²SCAN. HSE06 relaxed the lowest of them and further starts, with the charge 0, −1 or −2. Each charge's lowest state was then solved again, in every functional, with a free spin and a search for lower electronic states. A charge counts only if it stays at the defect. Its periodic images are removed by this study's own solution of Komsa and Pasquarello's model, with a Gaussian charge and a fitted dipole between layers of calculated permittivity, lined up at the far atoms. As a check, HSE06 relaxed each state again in a cell of twice the area, without that search. A layer's band edges are calculated apart, in the same functional on a k-mesh, and lined up by the potential at its inner atoms. They are the bulk material's, and lack a thin layer's confinement, though a monolayer's are those of the lone sheet. A crystal's have r²SCAN's shift from spin–orbit coupling, which nothing else has, and a glass's lie in the tails of its bands. No energy has vibrations or temperature.", "known_errors": "Against 10 measured levels of dangling bonds at Si and SiC under SiO₂, HSE06 was 0.58 eV off on average (28% of the gap). That failed our check, as it did no better between like cases than predicting no change. On Si its +1/0 levels were on average 0.31 eV too low (28%), and its 0/−1 levels 0.13 eV too high (12%). On SiC those of a C adatom over a second-layer C, which may not be the measured centre, were 2.01 eV too high (62%). Against 46 measured levels of main-group defects in bulk crystals, placed in the middle of such stacks' channels, HSE06 gave a value for 43, and was 0.13 eV off on average (7% of the gap). That missed our marks, but beat predicting no change between like cases. Against 24 measured levels of transition metals placed likewise, HSE06 was 0.18 eV off on average (13% of the gap). That passed our check. Against 9 measured levels in insulators, which are less surely assigned, HSE06 gave a value for 7, and was 0.54 eV off on average (8% of the insulator's calculated gap), mostly too low. That missed our marks, but beat predicting no change between like cases. Against 36 measured valence offsets at insulators, HSE06 was 0.73 eV off on average (36% of their size), mostly too low. That missed our marks, but beat predicting no change between like cases. HSE06's isotropic hyperfine couplings were a median of 22% from 9 measured ones. That missed our marks, but beat predicting no change between like cases. A 4×4 k-mesh moved r²SCAN's formation energies of seven defects by up to 0.03 eV (about 1%) in a stack on Si that is 12 Å wide, and a Si vacancy's by 0.18 eV (about 5%) in one of 11 Å. The search for forms had one round unless the method says two, and it can miss a lower one, above all in a glass. After one round, a harder search put some charge over 0.1 eV lower in r²SCAN in 18 of 70 random defects, by 0.55 eV on average (19% of those formation energies) and up to 1.3. After two, a third round did so in 8 of 50 others, by 0.47 eV on average (23% of those formation energies) and up to 1.0. A state with fewer than two unpaired electrons had our DFT code's light search for lower electronic states, and its standard one lowered none of 180 such states. In 139 defects, VASP's r²SCAN levels on the same structures differed by 0.02 eV on average (0.8% of the first layer's HSE06 gap).", "notes": ["In HSE06 these atoms have left their sites in the clean stack, by up to 1.8 Å: in charge 0, O131, O228 and O250. The energies and levels of such a charge include that rearrangement.", "In HSE06's charge 0 the stack has rebonded well beyond the defect, and an atom over 5 Å away has moved by over 1 Å. Its energy and levels include that rearrangement.", "In HSE06's charge 0 the stack's own anions have bonded to each other (O205–O228), which takes two holes. A level that makes such a bond may be the stack's own, and the search reaches it beside only some defects.", "In HSE06's charge 0 the atoms that have moved or rebonded reach nearly or right across the cell, so that form may need its own periodic images. ", "The defect may have further levels in its own layer's wider gap, since a charge whose orbital lies in the bands of amorphous InGaZn₄O₇ can't be kept on it here.", "In HSE06 the valence band of amorphous HfO₂ reaches into the gap of amorphous InGaZn₄O₇, to 0.13 eV, so a level or a Fermi level under that lies in that band."], "conventions": "Edges, levels and orbitals count from each functional's own valence edge of amorphous InGaZn₄O₇, where that layer comes nearest to the defect. A formation energy has the Fermi level there, and exchanges atoms with hcp Zn and hcp Hf. A solid element has its r²SCAN structure, a dense k-mesh, and no spin unless it's Cr, Mn, Fe, Co or Ni. A hybrid's energy for a metal is a doubtful zero, as the program often warned there of an unstable state, and its search lowered Co and Ni by 0.1 to 0.3 eV an atom. Atoms keep their numbers in the clean stack. The near atoms' places count from the defect's centre, with z across the layers. Each is at its periodic image nearest that, so a bond may cross the cell's edge. An IAO charge is an atom's charge in our DFT code's intrinsic atomic orbitals. A distortion includes any shift of whole layers against each other, which so small a cell can exaggerate.", "the_site_in_the_clean_stack_in_HSE06": {"atoms": [{"atom": "Hf156", "bonds_angstrom": ["O 1.962", "O 2.061", "O 2.067", "O 2.075", "O 2.076", "O 2.159"], "iao_charge": 1.5}]}, "band_edges_eV": {"HSE06": {"amorphous InGaZn₄O₇": {"valence": 0.0, "conduction": 2.47}, "amorphous HfO₂": {"valence": 0.13, "conduction": 5.68}}, "HISS": {"amorphous InGaZn₄O₇": {"valence": 0.0, "conduction": 3.4}, "amorphous HfO₂": {"valence": 0.15, "conduction": 6.51}}, "TASK": {"amorphous InGaZn₄O₇": {"valence": 0.0, "conduction": 2.25}, "amorphous HfO₂": {"valence": -0.04, "conduction": 5.27}}, "r²SCAN": {"amorphous InGaZn₄O₇": {"valence": 0.0, "conduction": 1.32}, "amorphous HfO₂": {"valence": 0.01, "conduction": 4.45}}}, "lowest held charges as the Fermi level rises through the gap of amorphous InGaZn₄O₇": {"HSE06": ["0", "−2"], "HISS": ["0", "−2"], "TASK": ["0", "−2"], "r²SCAN": ["0", "−2"]}, "charge_transition_levels": [{"charges": "0/−1", "eV": {"HSE06": 2.24, "HISS": 2.61, "TASK": 1.29, "r²SCAN": 1.11}, "against amorphous InGaZn₄O₇": {"in the gap": ["HSE06", "HISS", "TASK", "r²SCAN"]}, "in_HSE06": {"both_charges_can_be_the_lowest": false, "mass_weighted_distortion_angstrom_root_u": 33.8, "note": "The two charges differ in their bonds, so the distortion and any relaxation energy include that rebonding, which may have a barrier.", "from the edges of amorphous InGaZn₄O₇, eV": {"over_valence": 2.24, "under_conduction": 0.23}, "from the edges of amorphous HfO₂, eV": {"over_valence": 2.12, "under_conduction": 3.44}}}, {"charges": "0/−2", "eV": {"HSE06": 1.79, "HISS": 2.2, "TASK": 0.86, "r²SCAN": 0.86}, "against amorphous InGaZn₄O₇": {"in the gap": ["HSE06", "HISS", "TASK", "r²SCAN"]}, "in_HSE06": {"both_charges_can_be_the_lowest": true, "mass_weighted_distortion_angstrom_root_u": 34.6, "note": "The two charges differ in their bonds, so the distortion and any relaxation energy include that rebonding, which may have a barrier.", "from the edges of amorphous InGaZn₄O₇, eV": {"over_valence": 1.79, "under_conduction": 0.68}, "from the edges of amorphous HfO₂, eV": {"over_valence": 1.66, "under_conduction": 3.89}}}, {"charges": "−1/−2", "eV": {"HSE06": 1.34, "HISS": 1.79, "TASK": 0.42, "r²SCAN": 0.61}, "against amorphous InGaZn₄O₇": {"in the gap": ["HSE06", "HISS", "TASK", "r²SCAN"]}, "in_HSE06": {"both_charges_can_be_the_lowest": false, "mass_weighted_distortion_angstrom_root_u": 5.3, "from the edges of amorphous InGaZn₄O₇, eV": {"over_valence": 1.34, "under_conduction": 1.14}, "from the edges of amorphous HfO₂, eV": {"over_valence": 1.21, "under_conduction": 4.34}, "at the fixed atoms of charge −1": {"vertical_level_eV": 2.93, "relaxation_energy_eV": 1.6}, "at the fixed atoms of charge −2": {"vertical_level_eV": 0.3, "relaxation_energy_eV": 1.04}, "eV in a cell of twice the area": 1.26}}], "U = E(q+1) + E(q−1) − 2E(q), in eV, by q": {"−1": {"HSE06": -0.9, "HISS": -0.82, "TASK": -0.88, "r²SCAN": -0.5}}, "charge_states": [{"charge": "0", "formation_energy_eV": {"HSE06": 9.32, "HISS": 10.07, "r²SCAN": 9.44}, "in_HSE06": {"net_spin_moment_mu_B": 0, "atoms": [{"atom": "Zn264", "bonds_angstrom": {"O125": 1.925, "O258": 1.93, "O232": 2.017, "O112": 2.109, "O228": 2.236}, "iao_charge": 1.54}, {"atom": "Ga9", "bonds_angstrom": {"O92": 1.826, "O83": 1.84, "O122": 1.855, "O91": 1.855}, "bond_angles_degrees": [100.6, 101.7, 106.6, 108.1, 113.3, 124.1], "iao_charge": 0.98, "iao_charge_in_the_clean_stack": 0.96}, {"atom": "O241", "bonds_angstrom": {"Zn32": 2.012, "Hf169": 2.218, "Hf167": 2.243, "Hf176": 2.319}, "bond_angles_degrees": [85.6, 90.6, 98.4, 108.0, 127.3, 133.0], "iao_charge": -0.96, "iao_charge_in_the_clean_stack": -0.92}, {"atom": "Zn37", "bonds_angstrom": {"O117": 1.955, "O137": 2.04, "O127": 2.07, "O220": 2.104}, "bond_angles_degrees": [100.3, 102.0, 105.7, 108.4, 114.8, 123.6], "iao_charge": 1.48, "iao_charge_in_the_clean_stack": 1.5}, {"atom": "O210", "bonds_angstrom": {"Hf175": 2.044, "Hf182": 2.137, "Hf168": 2.239}, "bond_angles_degrees": [103.4, 110.2, 136.4], "iao_charge": -0.81, "iao_charge_in_the_clean_stack": -0.84}, {"atom": "O80", "bonds_angstrom": {"Hf150": 1.944, "Hf167": 1.988}, "bond_angles_degrees": [108.8], "iao_charge": -0.73, "iao_charge_in_the_clean_stack": -0.8}, {"atom": "Hf159", "bonds_angstrom": {"O196": 1.978, "O251": 2.082, "O200": 2.105, "O82": 2.136, "O247": 2.138, "O75": 2.336}, "iao_charge": 1.58, "iao_charge_in_the_clean_stack": 1.54}, {"atom": "Hf176", "bonds_angstrom": {"O199": 1.95, "O125": 2.003, "O234": 2.054, "O96": 2.143, "O185": 2.306, "O241": 2.319}, "iao_charge": 1.53, "iao_charge_in_the_clean_stack": 1.56}], "new_bonds_angstrom": {"Ga6–O254": 2.01, "Zn24–O230": 2.23, "Zn46–O245": 2.2, "O77–Hf182": 2.43, "O80–Hf167": 1.99, "O112–Zn264": 2.11, "O125–Zn264": 1.93, "O131–Hf145": 2.1, "O131–Hf175": 2.27, "O136–Hf164": 2.39, "Hf150–O243": 2.44, "Hf154–O250": 2.08, "Hf158–O228": 2.33, "Hf162–O185": 2.22, "Hf163–O250": 2.26, "Hf168–O210": 2.24, "Hf172–O238": 2.44, "Hf176–O241": 2.32, "Hf181–O237": 2.55, "O205–O228": 1.47, "O228–Zn264": 2.24, "O232–Zn264": 2.02, "O258–Zn264": 1.93}, "broken_bonds_angstrom": {"Ga9–O241": 3.29, "Zn37–O210": 2.81, "O80–Hf159": 3.17, "O80–Hf176": 3.62, "O131–Hf162": 4.02, "O135–Hf166": 3.15, "Hf150–O196": 3.01, "Hf150–O234": 3.42, "Hf154–O228": 3.79, "Hf157–O228": 3.9, "Hf168–O250": 3.96, "Hf170–O250": 3.27, "Hf181–O251": 3.06}, "largest_move_of_a_host_atom_angstrom": {"within 5 Å": 1.81, "beyond": 1.55}, "included_correction_for_periodic_images_eV": -0.01, "near_atoms_angstrom": {"Zn264": [0.0, 0.0, 0.0], "O125": [0.83, -0.33, -1.7], "O258": [-1.9, -0.32, 0.14], "O232": [1.72, 0.61, 0.86], "O112": [0.11, -1.47, 1.51], "O228": [-1.0, 1.91, -0.59], "O205": [-1.01, 2.23, 0.84], "Hf166": [1.75, -0.7, 2.39], "O250": [1.48, 2.4, -1.51], "Hf178": [-2.72, 0.95, 1.5], "O96": [1.21, -3.04, -0.67], "Hf176": [0.59, -2.14, -2.52], "O213": [-2.11, 0.82, -2.54], "Hf154": [1.85, 0.88, -2.87], "Hf157": [2.84, 2.13, 0.1], "Hf181": [-3.09, -1.85, 0.14], "Hf165": [0.26, -3.45, 1.14], "O199": [-1.34, -2.05, -2.75], "O82": [-1.75, -3.37, 0.22], "O185": [2.33, -1.11, -3.63], "Hf182": [-3.39, -0.38, -3.32], "O196": [-2.04, 4.22, -1.06], "O234": [1.48, -3.84, -3.27], "O241": [0.22, -2.2, -4.81], "Zn32": [-0.42, -0.39, -5.38], "O75": [-0.72, 5.33, 0.8], "O117": [-2.32, -0.75, -5.1], "Hf167": [-1.77, -3.17, -4.48], "Hf159": [-2.8, -5.19, -0.16], "O80": [-1.95, -4.64, -3.16], "O210": [-4.18, 1.35, -4.29], "O247": [-3.04, -4.99, 1.96], "Hf150": [-0.95, 4.82, -3.8], "O251": [-4.32, -4.29, -1.25], "Hf169": [2.29, -3.01, -4.95], "Hf168": [5.09, 2.17, -3.13], "O200": [-4.57, 4.81, 0.4], "Hf175": [-3.42, 3.0, -5.23], "Zn37": [-3.36, -0.03, -6.59], "O92": [0.26, -1.22, -7.61], "O220": [-3.39, 2.0, -7.11], "O127": [-5.21, -0.85, -6.18], "O91": [2.03, -3.85, -6.89], "Ga9": [0.83, -2.92, -7.96], "O137": [-2.82, -1.03, -8.29], "O122": [-0.67, -3.9, -8.41], "O83": [1.76, -2.9, -9.55]}}, "higher_forms_without_the_electronic_search": {"HSE06": [{"eV_higher": 0.06, "net_spin_moment_mu_B": 0, "new_bonds_angstrom": {"O112–Zn264": 2.11, "O115–Hf168": 2.35, "O125–Zn264": 1.92, "O131–Hf145": 2.33, "O131–Hf175": 2.4, "O136–Hf164": 2.71, "Hf146–O184": 2.8, "Hf154–O250": 2.3, "Hf172–O238": 2.6, "Hf181–O237": 2.49, "O205–Zn264": 2.07, "O228–O250": 1.45, "O232–Zn264": 2.02, "O258–Zn264": 1.95}, "broken_bonds_angstrom": {"O80–Hf176": 3.32, "O131–Hf162": 3.6, "O135–Hf166": 3.04, "Hf150–O234": 3.22, "Hf157–O250": 2.84, "Hf181–O251": 2.93}}], "r²SCAN": [{"eV_higher": 0.11, "net_spin_moment_mu_B": 0, "new_bonds_angstrom": {"O112–Zn264": 2.1, "O115–Hf168": 2.41, "O125–Zn264": 1.91, "O131–Hf145": 2.34, "O131–Hf175": 2.42, "O136–Hf164": 2.7, "Hf146–O184": 2.78, "Hf154–O250": 2.35, "Hf172–O238": 2.59, "Hf181–O237": 2.53, "O205–Zn264": 2.06, "O228–O250": 1.49, "O232–Zn264": 2.02, "O258–Zn264": 1.95}, "broken_bonds_angstrom": {"O80–Hf176": 3.34, "O131–Hf162": 3.59, "O135–Hf166": 3.07, "Hf150–O234": 3.2, "Hf181–O251": 2.9}}, {"eV_higher": 0.33, "net_spin_moment_mu_B": 0, "new_bonds_angstrom": {"O80–Hf167": 2.27, "O115–Hf168": 2.12, "O125–Zn264": 1.85, "O131–Hf145": 2.33, "O131–Hf175": 2.19, "O136–Hf164": 2.6, "Hf150–O243": 2.33, "Hf154–O250": 2.21, "Hf181–O237": 2.24, "O205–Zn264": 1.99, "O213–Zn264": 1.98, "O228–O250": 1.49, "O258–Zn264": 1.89}, "broken_bonds_angstrom": {"Ga9–O241": 2.72, "O80–Hf176": 3.44, "O131–Hf162": 3.65, "O135–Hf166": 3.2, "Hf147–O229": 2.87, "Hf150–O196": 3.05, "Hf150–O234": 3.34, "Hf157–O250": 2.98, "Hf159–O200": 3.45, "Hf159–O247": 3.12, "Hf181–O251": 3.21}}, {"eV_higher": 0.73, "net_spin_moment_mu_B": 0, "new_bonds_angstrom": {"O82–Hf176": 2.27, "O112–Zn264": 2.08, "O125–O185": 1.5, "O131–Hf175": 2.46, "Hf154–O250": 2.55, "O205–Zn264": 2.07, "O228–Zn264": 2.07, "O232–Zn264": 2.05, "O258–Zn264": 2.01}, "broken_bonds_angstrom": {"Ga9–O241": 2.58, "O131–Hf162": 2.83, "Hf176–O185": 3.0}}, {"eV_higher": 0.83, "net_spin_moment_mu_B": 2, "new_bonds_angstrom": {"O112–Zn264": 2.03, "O125–Zn264": 1.89, "O205–Zn264": 2.01, "O232–Zn264": 2.04, "O258–Zn264": 1.98}, "broken_bonds_angstrom": {"O135–Hf166": 3.0}}, {"eV_higher": 1.11, "net_spin_moment_mu_B": 0, "new_bonds_angstrom": {"O112–Zn264": 2.24, "O125–Zn264": 1.86, "O205–Zn264": 1.96, "O228–Zn264": 2.2, "O232–Zn264": 2.15, "O258–Zn264": 1.99}, "broken_bonds_angstrom": {"O135–Hf166": 2.96}}]}}, {"charge": "−1", "formation_energy_eV": {"HSE06": 11.56, "HISS": 12.68, "r²SCAN": 10.55}, "in_HSE06": {"net_spin_moment_mu_B": 1, "atoms": [{"atom": "Zn264", "bonds_angstrom": {"O125": 1.917, "O258": 2.016, "O112": 2.063, "O205": 2.067, "O232": 2.082}, "iao_charge": 1.54}, {"atom": "O228", "bonds_angstrom": {"Hf154": 2.2, "Hf163": 2.202, "Hf157": 2.353}, "bond_angles_degrees": [93.2, 103.7, 162.9], "iao_charge": -0.6, "iao_charge_in_the_clean_stack": -0.81}, {"atom": "O250", "bonds_angstrom": {"Hf168": 2.102, "Hf170": 2.211, "Hf157": 2.227}, "bond_angles_degrees": [104.9, 108.7, 140.1], "iao_charge": -0.68, "iao_charge_in_the_clean_stack": -0.77}], "new_bonds_angstrom": {"O112–Zn264": 2.06, "O125–Zn264": 1.92, "O205–Zn264": 2.07, "O232–Zn264": 2.08, "O258–Zn264": 2.02}, "largest_move_of_a_host_atom_angstrom": {"within 5 Å": 0.4, "beyond": 0.2}, "hirshfeld_spins": {"O228": 0.58, "O250": 0.31}, "hyperfine_couplings_MHz": [{"atom": "O228", "isotope": "O-17", "isotropic": -64.3, "principal_values": [-265.0, 35.1, 37.0]}, {"atom": "O250", "isotope": "O-17", "isotropic": -75.4, "principal_values": [-183.5, -22.0, -20.6]}, {"atom": "O205", "isotope": "O-17", "isotropic": -8.1, "principal_values": [-21.1, -1.6, -1.6]}, {"atom": "O125", "isotope": "O-17", "isotropic": -5.2, "principal_values": [-11.7, -2.1, -1.9]}], "localised_orbitals": [{"eV": 2.68, "spin": "down", "filling": 0.0, "share_on_the_near_atoms": 0.63, "largest_shares": {"O228": 0.52, "O250": 0.27}}], "included_correction_for_periodic_images_eV": 0.06, "near_atoms_angstrom": {"Zn264": [-0.05, 0.02, 0.25], "O125": [0.48, -0.88, -1.35], "O258": [-1.98, -0.53, 0.11], "O232": [1.8, 0.63, 0.99], "O205": [-0.96, 1.82, 0.69], "O112": [0.21, -1.42, 1.7], "O228": [0.95, 1.88, -1.3], "Hf154": [1.5, 0.25, -2.67], "Hf178": [-2.66, 0.85, 1.41], "Hf166": [1.97, -0.69, 2.43], "Hf163": [-0.17, 3.43, -0.22], "O213": [-2.43, 0.85, -2.33], "Hf176": [0.17, -2.78, -2.14], "Hf157": [2.86, 2.12, 0.07], "Hf165": [0.33, -3.37, 1.33], "O96": [1.28, -3.38, -0.49], "Hf181": [-3.24, -2.01, 0.06], "O250": [2.74, 3.02, -1.96], "Hf168": [4.31, 2.14, -3.04], "Hf170": [2.18, 4.92, -2.95]}}, "change of HSE06's formation energy in a cell of twice the area, eV": -0.04}, {"charge": "−2", "formation_energy_eV": {"HSE06": 12.9, "HISS": 14.47, "r²SCAN": 11.16}, "in_HSE06": {"net_spin_moment_mu_B": 0, "atoms": [{"atom": "Zn264", "bonds_angstrom": {"O125": 1.94, "O258": 2.058, "O232": 2.077, "O205": 2.088, "O112": 2.102}, "iao_charge": 1.54}], "new_bonds_angstrom": {"O112–Zn264": 2.1, "O125–Zn264": 1.94, "O205–Zn264": 2.09, "O232–Zn264": 2.08, "O258–Zn264": 2.06}, "largest_move_of_a_host_atom_angstrom": {"within 5 Å": 0.26, "beyond": 0.26}, "included_correction_for_periodic_images_eV": 0.17, "near_atoms_angstrom": {"Zn264": [-0.01, 0.1, 0.25], "O125": [0.48, -0.92, -1.32], "O258": [-1.97, -0.51, 0.13], "O232": [1.84, 0.67, 1.0], "O112": [0.28, -1.42, 1.67], "O205": [-0.99, 1.85, 0.84], "O228": [0.82, 1.81, -1.26], "Hf154": [1.44, 0.32, -2.59], "Hf178": [-2.66, 0.87, 1.44], "Hf166": [2.11, -0.73, 2.32], "O213": [-2.44, 0.84, -2.32], "Hf176": [0.18, -2.76, -2.15], "Hf157": [2.85, 2.18, 0.03], "Hf165": [0.32, -3.37, 1.33], "O96": [1.27, -3.42, -0.5], "Hf181": [-3.22, -1.98, 0.06], "O250": [2.97, 3.19, -1.93]}}, "change of HSE06's formation energy in a cell of twice the area, eV": -0.11, "higher_forms_without_the_electronic_search": {"r²SCAN": [{"eV_higher": 0.54, "net_spin_moment_mu_B": 0, "new_bonds_angstrom": {"O125–Zn264": 1.92, "Hf180–O214": 2.59, "O205–Zn264": 2.08, "O213–Zn264": 2.12, "O228–Zn264": 2.08, "O258–Zn264": 1.92}, "broken_bonds_angstrom": {"O135–Hf166": 3.02}}]}}], "to_add_to_HSE06's_formation_energies_eV": {"with Hf from amorphous HfO₂ that is in equilibrium with the element O": -10.39}, "charges_tried_and_not_held": {"r²SCAN": {"+4": "a hole lay in the stack's own filled states, wholly or in part", "+3": "a hole lay in the stack's own filled states, wholly or in part", "+2": "a hole lay in the stack's own filled states, wholly or in part", "+1": "a hole lay in the stack's own filled states, wholly or in part"}}, "agreement_of_the_functionals": {"formation_energies_of_one_sign": "3 of 3"}, "run_times": ["r²SCAN relaxation in our DFT code, 24 runs (263 atoms): 108 to 1,556 s each on 16 vCPUs (AMD EPYC, Intel Xeon).", "search of the defect's forms with the learned potential PET-MAD, 2 runs (263 atoms): 175 to 220 s each on 16 vCPUs (Intel Xeon).", "r²SCAN single point with a search for lower states in our DFT code, 5 runs (263 atoms): 173 to 483 s each on 32 vCPUs (AMD EPYC, Intel Xeon).", "r²SCAN rough single points on the proposed forms in our DFT code, 3 runs (263 atoms): 170 to 318 s each on 16 vCPUs (AMD EPYC).", "relaxations with a learned potential, and not DFT, 6 runs (263 atoms): 8 to 14 s each on one shared H100.", "HSE06 relaxation in our DFT code, 2 runs (263 to 526 atoms): 42 to 44 s each on one H200.", "HSE06 single point with a search for lower states in our DFT code, 7 runs (263 atoms): 1,211 to 7,878 s each on 32 vCPUs (AMD EPYC, Intel Xeon).", "HSE06 relaxation in our DFT code, 4 runs (263 atoms): 756 to 2,041 s each on 32 vCPUs (AMD EPYC 9755).", "HISS single point with a search for lower states in our DFT code, 4 runs (263 atoms): 1,478 to 3,809 s each on 32 vCPUs (AMD EPYC, Intel Xeon).", "TASK single point with a search for lower states in our DFT code, 4 runs (263 atoms): 174 to 292 s each on 32 vCPUs (AMD EPYC).", "HSE06 relaxation in our DFT code, 3 runs (526 atoms): 1,728 to 4,804 s each on 60 vCPUs (AMD EPYC)."]}